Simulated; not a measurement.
{"formula": "C14H20MnN2O10", "space_group": "P-1", "property": "relaxed structure and formation energy", "method": {"name": "r²SCAN+rVV10", "program": "dft", "known_error": "On molecular and organic crystals with hydrogen in our tests, none with a Hubbard U, it put 14 formation energies 0.1 eV per atom below their measured enthalpies, and made volumes 5% too small, on average. Its competing phases and elements may have used any of our builds. Put on one zero, their energies agreed within 0.13 meV per atom in nine of ten, but about one magnetic run in fifty ended in another state."}, "notes": ["The hull is built from a list of measured and predicted phases of these elements, in the same method. Most of those were relaxed by a learned potential and then loosely by DFT, which in a few left the potential's cell as it was.", "In our tests the cohesive energies of 22 transition metals missed by 0.4 eV per atom on average, and a compound carries its elements' errors in proportion.", "The formation energy leaves out zero-point energy, which matters with so much hydrogen.", "The cohesive energy is relative to free atoms, and not to free molecules.", "An organic compound can lie far above the hull and still keep, since its bonds change only over high barriers.", "The groups are judged by their atoms' distances, and leave out bonds to metals.", "A label such as H1 counts that element's sites, in the structure's order.", "The formation energy is relative to N₂ molecules, H₂ molecules, antiferromagnetic δ-Mn (lower in r²SCAN+rVV10 than its usual form), graphite and O₂ molecules.", "Our list of phases has no other structure of this formula, so none was compared.", "Without a U, the gap in r²SCAN+rVV10 of a compound with moments on an open d shell can be several times too narrow.", "r²SCAN+rVV10 can choose the wrong magnetic order, or give one to a crystal that really has none."], "caution": "Some of these results are doubtful; see the notes after them.", "values": {"formation_energy_eV_per_atom": -0.592, "energy_above_hull_meV_per_atom": 147, "cohesive_energy_eV_per_atom": 4.77, "band_gap_eV": 2.07, "gap_is_direct": false, "least_direct_gap_eV": 2.18, "density_g_per_cm3": 1.75, "volume_Å3_per_atom": 8.7, "magnetic_order": "ferromagnetic", "kind_of_order_is_decided_in_this_method": false, "net_moment_μB_per_formula_unit": 5.0, "covalent_groups_of_non_metals_per_formula_unit": {"C7H6NO3": 2, "H2O": 4}, "dimensions_of_bonding": 0, "is_polar": false, "nearest_neighbours_Å": {"H–O": 0.99, "H–C": 1.08, "C–O": 1.25, "N–C": 1.35, "Mn–O": 2.14}, "neighbours": {"N": "3 C (1 at 1.35, 1 at 1.36 and 1 at 1.46 Å)", "H1, H3, H5, H7, H8 and H10": "1 C at 1.08 to 1.09 Å", "H2, H4 and H6": "1 O at 0.99 to 1.00 Å, facing 1 O at 1.64 to 1.69 Å (O–H···O 171 to 175°)", "H9": "1 O at 0.99 Å, facing 1 O at 1.75 Å (O–H···O 174°)", "Mn": "6 O (2 at 2.14, 2 at 2.18 and 2 at 2.20 Å) [MnO₆ octahedron, angles 87 to 93°]", "C1": "1 O at 1.28 Å and 2 C at 1.43 Å", "C2 and C7": "1 H at 1.08 to 1.09 Å, 1 N at 1.35 to 1.36 Å and 1 C at 1.36 Å (N–C–C 121 to 122°)", "C3": "2 O at 1.25 and 1.26 Å (127° apart) and 1 C at 1.53 Å", "C4 and C5": "1 H at 1.08 Å and 2 C at 1.36 to 1.43 Å (C–C–C 121°)", "C6": "2 H at 1.09 Å (108° apart), 1 N at 1.46 Å and 1 C at 1.53 Å (N–C–C 113°)", "O1 and O4": "1 C at 1.25 to 1.26 Å", "O2": "1 C at 1.28 Å and 1 Mn at 2.18 Å (C–O–Mn 133°)", "O3 and O5": "2 H at 0.99 to 1.00 Å (105 to 108° apart) and 1 Mn at 2.14 to 2.20 Å"}, "lowest_mixture_of_other_formulas": [{"formula": "H2O", "space_group": "R-3", "share_of_atoms": 0.287, "formation_energy_eV_per_atom": -1.067, "structure_is_from": "the Materials Project"}, {"formula": "C", "share_of_atoms": 0.282}, {"formula": "(NH4)2CO3·H2O", "space_group": "Pnma", "share_of_atoms": 0.271, "formation_energy_eV_per_atom": -0.855, "structure_is_from": "OQMD"}, {"formula": "MnO(OH)", "space_group": "P2_1/c", "share_of_atoms": 0.085, "formation_energy_eV_per_atom": -1.754, "structure_is_from": "the Materials Project"}, {"formula": "NH3·H2O", "space_group": "Pbca", "share_of_atoms": 0.074, "formation_energy_eV_per_atom": -0.675}], "energy_above_that_mixture_meV_per_atom": 147}, "measured": ["Measured at 295 K: a = 5.419 Å, b = 9.050 Å, c = 10.044 Å, α = 108.16°, β = 99.32° and γ = 103.38° (Acta Crystallographica E, 2007; COD 2213251). The relaxed volume is 7.2% smaller. In the measured cell, the relaxed fractional coordinates put every atom but H within 0.17 Å of its measured place, and every H within 0.30 Å. A measured place of H is often rough, above all where it was found with X-rays, which hardly see H and put it too near the atom that it is bonded to.", "Measured: volume 9.37 Å³/atom (295 K, diffraction)."], "structure": {"cell": {"a": 5.345, "b": 8.487, "c": 9.933, "alpha": 105.63, "beta": 99.94, "gamma": 103.32}, "sites": [["N", "2i", 0.1396, 0.2749, 0.6188], ["H", "2i", 0.193, 0.2557, 0.8261], ["H", "2i", 0.1869, 0.3509, 0.1266], ["H", "2i", 0.225, 0.8344, 0.3533], ["H", "2i", 0.2637, 0.7905, 0.0615], ["H", "2i", 0.3254, 0.2517, 0.3108], ["H", "2i", 0.4214, 0.3116, 0.0548], ["H", "2i", 0.4338, 0.9657, 0.6188], ["H", "2i", 0.4607, 0.3986, 0.7989], ["H", "2i", 0.4804, 0.9684, 0.1388], ["H", "2i", 0.4986, 0.3765, 0.5784], ["Mn", "1a", 0, 0, 0], ["C", "2i", 0.0736, 0.8694, 0.6804], ["C", "2i", 0.1179, 0.8197, 0.4344], ["C", "2i", 0.1301, 0.4973, 0.84], ["C", "2i", 0.1968, 0.2307, 0.3811], ["C", "2i", 0.2273, 0.891, 0.5793], ["C", "2i", 0.2451, 0.3531, 0.7745], ["C", "2i", 0.294, 0.3004, 0.5273], ["O", "2i", 0.09, 0.5016, 0.226], ["O", "2i", 0.1752, 0.9379, 0.8167], ["O", "2i", 0.2533, 0.2575, 0.0741], ["O", "2i", 0.2712, 0.6009, 0.9606], ["O", "2i", 0.2898, 0.9099, 0.1217]], "relaxed_in": "r²SCAN+rVV10", "before_relaxation": {"source": "a measured one from the Crystallography Open Database", "space_group": "P-1", "cell": {"a": 5.419, "b": 9.05, "c": 10.044, "alpha": 108.16, "beta": 99.32, "gamma": 103.38}, "sites": [["N", "2i", 0.1312, 0.2773, 0.6263], ["H", "2i", 0.1806, 0.2865, 0.8313], ["H", "2i", 0.193, 0.3273, 0.124], ["H", "2i", 0.224, 0.8343, 0.3675], ["H", "2i", 0.275, 0.8193, 0.0618], ["H", "2i", 0.3045, 0.2422, 0.3309], ["H", "2i", 0.394, 0.289, 0.066], ["H", "2i", 0.3961, 0.9594, 0.6103], ["H", "2i", 0.421, 0.401, 0.8076], ["H", "2i", 0.455, 0.9702, 0.134], ["H", "2i", 0.4561, 0.366, 0.575], ["Mn", "1a", 0, 0, 0], ["C", "2i", 0.0707, 0.8757, 0.6747], ["C", "2i", 0.1192, 0.819, 0.4298], ["C", "2i", 0.1277, 0.5078, 0.8411], ["C", "2i", 0.193, 0.2258, 0.3897], ["C", "2i", 0.2223, 0.8943, 0.5753], ["C", "2i", 0.2309, 0.3626, 0.7836], ["C", "2i", 0.2838, 0.299, 0.536], ["O", "2i", 0.0889, 0.4962, 0.2246], ["O", "2i", 0.1663, 0.9472, 0.8113], ["O", "2i", 0.2476, 0.249, 0.0803], ["O", "2i", 0.2758, 0.6174, 0.9561], ["O", "2i", 0.2942, 0.9186, 0.1116]]}}, "notes_on_the_results": {"notes": ["DFT reaches this structure both by itself and after a learned potential has taken the relaxation's first steps. No distortion of lower symmetry was looked for, except any that an order of spins or orbitals brings, so the crystal may be unstable against one.", "Another state ties with parallel spins, which are shown by convention.", "The lowest orders that were compared lie within 1 meV per magnetic atom of each other, so in this method the crystal would order only below about 10 K, if at all, unless other pairs of spins couple more strongly.", "Its volume ends 7% smaller and its cell's b ends 6% shorter than in the measured structure from which it began. The calculation leaves out thermal and zero-point expansion.", "The strongest bonds, judged by their lengths, form separate MnC₁₄O₁₀N₂H₂₀ groups, and the shortest contact between those is H–O at 1.64 Å. Between atoms other than H it is O–O at 2.63 Å.", "The magnetic order is undecided, since the lowest states are too close to rank with confidence.", "The gap depends on the order: in r²SCAN+rVV10 and on the same k-points, another state, with opposed spins and no net moment, has a gap that is 0.11 eV wider.", "The band gap runs from the top of the valence bands at the zone-boundary point k = (0, 0, 0.5) in the majority spin to the bottom of the conduction bands at the zone-boundary point k = (0.5, −0.5, 0) in the other. The least direct gap within one spin lies at the zone-boundary point k = (−0.5, 0.5, 0.5). Here k is in the reciprocal axes of the conventional cell."]}, "run_times": {"relaxation_and_ground_state": ["The learned potential PET-OMat, first guess at the structure, which DFT may not use (47 atoms): 28 s on 4 vCPUs (AMD EPYC).", "r²SCAN+rVV10 single point, 16 runs (spin-polarised): from 8 s (47 atoms, 30 k-points, light settings) to 1.9 min (47 atoms, 128 k-points) on 16 vCPUs (AMD EPYC), summing to 5.8 min.", "r²SCAN+rVV10 relaxation, 8 runs (spin-polarised): from 10 s (47 atoms, 16 k-points, 2 steps) to 54 s (94 atoms, 64 k-points, 2 steps) on 16 vCPUs, summing to 4.5 min.", "r²SCAN+rVV10 single point with band energies, 3 runs (47 atoms, 128 k-points, spin-polarised): from 40 s (bands at 15 k-points) to 63 s (bands at 113 k-points) on 16 vCPUs (AMD EPYC), summing to 2.5 min.", "Together these used 3.5 vCPU-hours."]}}